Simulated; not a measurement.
{"material": "amorphous SiO₂/largely crystalline HfO₂ with an oxide layer of 75% Mg and 25% Ge", "family": "dipole layers between amorphous silica and largely crystalline hafnia", "design": {"dopant": "Ge", "codopant": "Mg", "share": 75}, "added_cations_1e14_per_cm2": {"Ge": 1.81, "Mg": 5.44}, "method": "Learned potentials made this structure. NEP89 quenched the two films, and PET-MAD relaxed them, and then, with every mass set to 25 u, melted the middle of the stack at 5000 K, held it at 3200 K for 4.5 ps, cooled it to 1400 K in 9 ps and then to 100 K, and relaxed it. r²SCAN at 500 eV (PAW, Γ point, dipole correction) then relaxed it for up to 12 steps, towards 0.12 eV/Å. Atoms tagged 0 stayed where the potentials put them, and those tagged 2 moved as one body. The undoped stacks' and crystalline oxides' values were calculated beforehand in the DFT code, with the same PAW files. A threshold shift is the vacuum step of a blank, which is the same stack with a layer of HfO₂, less this stack's.", "check_against_measurements": "This method missed its check: for six elements, differences between mean shifts were 0.32 V off, where 0.25 was allowed and predicting no change gives 0.44. That supports a large change's direction, and not its size. The other quantities are unchecked. No measured shift was compared for Ge.", "limits": "There is no silicon channel, gate metal or fixed charge, and the layer was put at the interface by hand. The potentials have no explicit long-range electrostatics. PET-MAD's energies favour large dipoles more than r²SCAN's do, so it probably exaggerates differences between layers. The slab's free faces can set its gap. The melt's height is fixed by an assumed volume for each oxide, which the added thickness mostly repeats.", "note": "This is one small glass. Its step scatters from glass to glass by 0.6 to 1.2 V, depending on the layer, so only the mean of many is a prediction. A state's shares are as the DFT code divides it among the atoms, and another division would give other shares.", "zero_of_the_shifts": "The blank only adds HfO₂ to HfO₂, which should shift nothing, yet its vacuum step lies 0.26 ± 0.05 V from that of the stack with no layer, for an unknown cause. So the zero of these shifts is unsure by about that much, and those from the blank were mostly more negative than the measured ones.", "threshold_shift_of_all_cells_V": {"mean": -0.305, "standard_error": 0.086, "cells": 127, "mean_from_the_stack_with_no_layer": -0.042}, "r2SCAN": {"vacuum_step_hafnia_less_silica_eV": 0.206, "slab_gap_eV": 3.369, "highest_filled_state_shares": {"O": 0.95, "Si": 0.0, "Hf": 0.04, "Mg": 0.01, "Ge": 0.0}, "lowest_empty_state_shares": {"O": 0.62, "Si": 0.11, "Hf": 0.01, "Mg": 0.05, "Ge": 0.21}, "threshold_shift_V": -1.26, "largest_force_left_eV_per_angstrom": 0.065, "dopants": {"Ge": {"effective_coordination_number": 4.41, "oxygen_bond_angstrom": 1.797, "share_of_its_oxygens_on_Si": 0.44, "share_of_its_oxygens_on_Hf": 0.56}, "Mg": {"effective_coordination_number": 4.01, "oxygen_bond_angstrom": 2.002, "share_of_its_oxygens_on_Si": 0.52, "share_of_its_oxygens_on_Hf": 0.71}}, "Si_O_Si_bridges": 40, "oxygens_on_one_Si": 16, "O_O_bonds": 0}, "structure_from_the_learned_potentials": {"cell_angstrom": [10.5, 10.5, 28.0], "elements": "O Si O O O Si Si Si Si O O Si O O Si O O Si O O O Si O O O O O Si Si Si O O O O O Si O Si O Si O O O Si Si O O O Si Si O O Si O Si O O O O O O Si O O Si O O O O O O Si Hf O O Hf O Hf O Hf O O Hf O Hf O O O O O Hf Hf Hf O O Hf O O O Hf O Hf O Hf O O O O Hf Hf Hf Hf O Hf O O O Hf O O O O O Hf O Hf O O O O Hf O O O O Hf O O O O O Hf O O Mg Mg O O O Mg Mg O O Ge Mg O O O O Ge Mg O", "tags": "000101101000011110101101111000110100010111000001100111101000011001010111222211211122221111112221221122221111221112222112212122111112211121222211111111111111111111", "positions_angstrom": [[9.705, 2.914, 5.116], [5.353, 4.503, 6.527], [2.316, 9.972, 5.641], [6.12, 1.522, 11.646], [0.91, 6.389, 7.456], [8.036, 4.559, 14.338], [6.637, 9.604, 14.251], [0.956, 6.766, 5.857], [1.394, 8.584, 10.763], [6.154, 0.969, 7.722], [7.594, 1.298, 5.554], [10.492, 2.656, 8.266], [0.578, 3.699, 7.171], [7.9, 8.712, 9.87], [5.038, 2.575, 10.954], [1.563, 7.436, 9.688], [1.82, 10.023, 10.129], [9.18, 1.547, 5.892], [9.788, 0.199, 9.603], [6.654, 5.392, 6.147], [0.074, 5.232, 11.666], [2.578, 3.049, 12.955], [1.204, 1.643, 8.644], [2.79, 9.28, 14.399], [9.407, 7.243, 12.973], [5.997, 3.812, 10.49], [8.076, 5.089, 12.766], [7.882, 5.614, 7.153], [3.874, 9.891, 6.177], [2.011, 6.292, 8.642], [2.333, 8.242, 11.993], [6.291, 6.366, 9.688], [5.508, 2.968, 6.01], [5.466, 9.97, 9.836], [10.183, 0.298, 5.543], [0.75, 9.684, 6.106], [4.953, 0.424, 5.474], [7.718, 7.149, 9.452], [9.308, 1.839, 7.491], [0.829, 4.229, 10.626], [10.308, 8.756, 11.13], [1.593, 3.234, 11.632], [0.666, 5.363, 5.034], [6.073, 1.426, 6.156], [3.725, 6.947, 6.34], [9.153, 5.271, 6.308], [5.13, 4.514, 8.148], [1.891, 4.941, 9.555], [9.176, 6.043, 11.994], [10.303, 4.247, 5.849], [4.221, 5.457, 5.882], [10.223, 3.448, 9.673], [0.824, 0.143, 9.024], [8.109, 0.004, 11.55], [6.28, 4.787, 9.244], [3.804, 10.355, 7.741], [2.238, 1.768, 13.796], [2.442, 7.147, 5.404], [4.506, 8.368, 6.102], [0.769, 9.697, 7.739], [0.193, 8.203, 5.64], [9.08, 9.617, 10.556], [7.816, 8.597, 14.574], [7.91, 7.113, 7.803], [4.909, 0.551, 8.691], [2.625, 4.386, 13.948], [7.689, 4.542, 8.374], [4.429, 1.816, 9.633], [3.37, 6.848, 7.936], [9.919, 6.266, 18.806], [8.71, 6.369, 10.45], [2.454, 7.931, 13.555], [0.929, 6.491, 22.527], [0.92, 2.489, 20.959], [0.928, 5.014, 21.144], [4.427, 1.237, 22.54], [9.662, 1.06, 18.903], [6.191, 9.957, 17.695], [2.678, 5.34, 22.96], [0.85, 2.113, 18.815], [5.977, 6.169, 18.837], [2.646, 8.947, 19.289], [6.176, 3.9, 21.433], [6.179, 0.089, 22.966], [0.925, 1.234, 22.539], [7.925, 10.268, 21.145], [10.371, 10.061, 14.388], [2.726, 3.646, 19.276], [1.219, 0.519, 17.207], [10.289, 8.292, 16.716], [6.248, 4.739, 17.386], [4.423, 2.168, 18.851], [7.927, 6.49, 22.53], [4.423, 7.738, 20.952], [0.927, 10.269, 21.138], [9.717, 4.808, 17.416], [2.675, 2.531, 22.914], [7.922, 2.49, 20.954], [7.797, 0.722, 17.162], [9.795, 8.3, 14.709], [6.179, 7.78, 22.907], [7.926, 1.239, 22.538], [4.428, 10.265, 21.151], [2.677, 3.898, 21.438], [9.61, 3.608, 19.172], [4.964, 8.311, 17.432], [6.16, 1.055, 19.051], [9.408, 5.032, 15.178], [6.176, 9.152, 21.435], [9.676, 9.155, 21.424], [3.956, 8.135, 15.752], [2.657, 4.731, 17.55], [1.166, 7.21, 14.206], [4.427, 6.485, 22.535], [2.67, 7.783, 22.905], [9.669, 2.534, 22.916], [7.922, 7.74, 20.945], [0.863, 7.61, 18.313], [2.64, 6.332, 18.779], [9.678, 5.345, 22.958], [4.426, 5.014, 21.144], [6.544, 4.834, 15.066], [9.677, 7.785, 22.895], [4.399, 7.328, 18.996], [4.423, 2.486, 20.954], [2.675, 9.151, 21.43], [4.062, 3.03, 12.139], [3.794, 7.038, 13.955], [0.968, 3.426, 17.278], [6.172, 8.82, 19.42], [8.034, 7.392, 18.824], [9.678, 0.09, 22.955], [6.177, 5.339, 22.958], [9.749, 8.751, 19.252], [5.492, 9.455, 15.389], [7.934, 2.142, 18.806], [2.672, 0.088, 22.958], [7.945, 5.876, 17.39], [7.926, 5.017, 21.142], [0.929, 7.739, 20.941], [6.174, 2.531, 22.909], [9.675, 3.902, 21.439], [6.231, 3.588, 19.171], [4.419, 3.507, 17.271], [7.825, 1.652, 12.797], [4.41, 5.24, 14.551], [7.772, 8.72, 17.455], [4.135, 5.957, 16.432], [7.114, 0.641, 14.253], [9.444, 9.961, 17.641], [0.928, 5.353, 14.716], [2.628, 1.123, 19.22], [7.884, 3.34, 17.092], [6.29, 10.251, 11.34], [1.568, 0.334, 14.867], [4.239, 0.427, 17.499], [5.918, 9.312, 12.728], [1.031, 5.832, 16.77], [8.23, 2.957, 14.117], [2.642, 10.223, 17.971], [7.792, 1.856, 15.639], [2.427, 8.655, 16.935]]}, "structure_after_r2SCAN": {"cell_angstrom": [10.5, 10.5, 28.0], "elements": "O Si O O O Si Si Si Si O O Si O O Si O O Si O O O Si O O O O O Si Si Si O O O O O Si O Si O Si O O O Si Si O O O Si Si O O Si O Si O O O O O O Si O O Si O O O O O O Si Hf O O Hf O Hf O Hf O O Hf O Hf O O O O O Hf Hf Hf O O Hf O O O Hf O Hf O Hf O O O O Hf Hf Hf Hf O Hf O O O Hf O O O O O Hf O Hf O O O O Hf O O O O Hf O O O O O Hf O O Mg Mg O O O Mg Mg O O Ge Mg O O O O Ge Mg O", "tags": "000101101000011110101101111000110100010111000001100111101000011001010111222211211122221111112221221122221111221112222112212122111112211121222211111111111111111111", "positions_angstrom": [[9.705, 2.914, 5.116], [5.353, 4.503, 6.527], [2.316, 9.972, 5.641], [6.155, 1.456, 11.546], [0.91, 6.389, 7.456], [8.202, 4.361, 14.158], [6.738, 9.497, 14.074], [0.956, 6.766, 5.857], [1.458, 8.581, 10.725], [6.154, 0.969, 7.722], [7.594, 1.298, 5.554], [10.492, 2.656, 8.266], [0.578, 3.699, 7.171], [7.984, 8.64, 9.905], [5.078, 2.531, 10.919], [1.485, 7.425, 9.645], [1.886, 10.014, 10.078], [9.18, 1.547, 5.892], [9.82, 0.168, 9.59], [6.654, 5.392, 6.147], [0.204, 5.155, 11.637], [2.628, 2.9, 12.863], [1.204, 1.643, 8.644], [2.968, 9.093, 14.248], [9.42, 7.133, 12.823], [6.03, 3.768, 10.461], [8.189, 4.895, 12.583], [7.882, 5.614, 7.153], [3.874, 9.891, 6.177], [2.011, 6.292, 8.642], [2.511, 8.181, 11.83], [6.351, 6.339, 9.734], [5.508, 2.968, 6.01], [5.502, 9.938, 9.761], [10.183, 0.298, 5.543], [0.75, 9.684, 6.106], [4.953, 0.424, 5.474], [7.785, 7.096, 9.455], [9.308, 1.839, 7.491], [0.916, 4.166, 10.578], [10.405, 8.797, 11.185], [1.691, 3.112, 11.507], [0.666, 5.363, 5.034], [6.073, 1.426, 6.156], [3.725, 6.947, 6.34], [9.153, 5.271, 6.308], [5.13, 4.514, 8.148], [1.948, 4.916, 9.512], [9.262, 5.911, 11.876], [10.303, 4.247, 5.849], [4.221, 5.457, 5.882], [10.238, 3.445, 9.663], [0.851, 0.139, 9.022], [8.146, -0.019, 11.483], [6.29, 4.776, 9.247], [3.804, 10.355, 7.741], [2.331, 1.564, 13.614], [2.442, 7.147, 5.404], [4.506, 8.368, 6.102], [0.769, 9.697, 7.739], [0.193, 8.203, 5.64], [9.152, 9.58, 10.565], [7.967, 8.557, 14.373], [7.91, 7.113, 7.803], [4.909, 0.551, 8.691], [2.648, 4.207, 13.864], [7.689, 4.542, 8.374], [4.406, 1.804, 9.613], [3.37, 6.848, 7.936], [10.101, 5.951, 18.567], [8.846, 6.259, 10.321], [2.6, 7.781, 13.375], [1.135, 6.119, 22.259], [1.127, 2.117, 20.691], [1.135, 4.642, 20.875], [4.633, 0.865, 22.271], [9.886, 0.732, 18.63], [6.393, 9.628, 17.439], [2.885, 4.968, 22.691], [1.068, 1.795, 18.55], [6.112, 5.799, 18.579], [2.841, 8.603, 19.036], [6.383, 3.528, 21.165], [6.385, -0.283, 22.698], [1.132, 0.862, 22.271], [8.131, 9.896, 20.877], [10.502, 9.951, 14.248], [2.915, 3.288, 18.983], [1.484, 0.254, 16.928], [10.502, 8.041, 16.479], [6.433, 4.399, 17.152], [4.623, 1.828, 18.588], [8.134, 6.118, 22.262], [4.63, 7.366, 20.684], [1.133, 9.897, 20.87], [9.897, 4.5, 17.199], [2.882, 2.159, 22.646], [8.128, 2.118, 20.686], [8.002, 0.401, 16.904], [9.928, 8.184, 14.528], [6.386, 7.408, 22.639], [8.132, 0.867, 22.27], [4.634, 9.893, 20.882], [2.883, 3.526, 21.17], [9.812, 3.27, 18.922], [5.181, 7.968, 17.179], [6.365, 0.711, 18.794], [9.55, 4.886, 14.968], [6.383, 8.78, 21.167], [9.882, 8.783, 21.156], [4.136, 7.858, 15.537], [2.834, 4.406, 17.272], [1.264, 7.088, 13.948], [4.634, 6.113, 22.266], [2.877, 7.411, 22.636], [9.876, 2.162, 22.647], [8.129, 7.368, 20.676], [1.053, 7.28, 18.083], [2.822, 5.981, 18.525], [9.884, 4.973, 22.689], [4.632, 4.642, 20.876], [6.697, 4.574, 14.854], [9.884, 7.413, 22.626], [4.57, 6.986, 18.732], [4.63, 2.114, 20.686], [2.882, 8.779, 21.162], [4.146, 3.003, 12.124], [3.896, 6.81, 13.711], [1.142, 3.124, 17.009], [6.393, 8.452, 19.145], [8.203, 7.075, 18.571], [9.884, -0.282, 22.687], [6.384, 4.967, 22.69], [9.944, 8.421, 18.997], [5.632, 9.25, 15.216], [8.142, 1.801, 18.555], [2.879, -0.284, 22.69], [8.117, 5.552, 17.184], [8.133, 4.645, 20.874], [1.136, 7.367, 20.673], [6.38, 2.159, 22.64], [9.881, 3.53, 21.17], [6.435, 3.226, 18.907], [4.616, 3.193, 17.005], [7.88, 1.601, 12.631], [4.526, 4.992, 14.314], [7.973, 8.39, 17.183], [4.27, 5.677, 16.164], [7.127, 0.557, 14.05], [9.615, 9.642, 17.418], [1.027, 5.247, 14.538], [2.827, 0.775, 18.998], [8.109, 3.034, 16.847], [6.341, 10.188, 11.257], [1.733, 0.144, 14.769], [4.435, 0.101, 17.265], [5.992, 9.164, 12.576], [1.199, 5.56, 16.546], [8.497, 2.776, 13.949], [2.844, 9.902, 17.742], [8.067, 1.593, 15.425], [2.619, 8.326, 16.712]]}, "run_times": ["melt and quench of 2 cells with the learned potential PET-MAD, 64 runs (162 atoms): 1,965 to 5,062 s each on 4 vCPUs (AMD EPYC, Intel Xeon).", "r²SCAN relaxation, 128 runs (162 atoms): 95 to 1,274 s each on 16 vCPUs (AMD EPYC, Intel Xeon).", "HSE06 single point, 3 runs (162 atoms): 422 to 584 s each on 16 vCPUs (AMD EPYC)."]}